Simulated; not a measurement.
{"formula": "AgPd3O6", "space_group": "Cmmm", "property": "magnetic ordering temperature, exchange couplings and magnons", "method": {"name": "r²SCAN linear response, with a classical Monte Carlo", "program": "The DFT code and UppASD 6.0.2"}, "notes": ["These values belong to the calculated collinear order, which may well not be the real one, and another order would have others.", "The spins are turned slightly, with all the electrons free to relax, and the energy is mapped on E = −Σ J e·e over pairs of unit vectors, so a positive J favours parallel spins.", "The model leaves out anisotropy, which can hold a collinear order against a small gain.", "The Curie–Weiss temperature is much rougher than an ordering temperature, and can have the wrong sign where couplings compete.", "A coupling's neighbours are the number of such pairs that an atom of its first site has, on average.", "An element's sites are numbered as they come in the structure.", "The remaining notes are on the crystal's structure and ground state.", "Without a U, r²SCAN can turn an insulating oxide or halide with moments into a metal.", "r²SCAN can give a metal moments that are too large, or that the real one lacks, and can choose the wrong order."], "caution": "Some of these results are doubtful; see the notes after them.", "structure": {"cell": {"a": 7.262, "b": 10.221, "c": 3.081}, "sites": [["Ag", "2a", 0, 0, 0], ["Pd", "2b", 0.5, 0, 0], ["Pd", "4f", 0.25, 0.25, 0.5], ["O", "4j", 0, 0.1617, 0.5], ["O", "8p", 0.2012, 0.3711, 0]], "relaxed_in": "r²SCAN", "starting_structure": "a calculated one from the Open Quantum Materials Database"}, "values": {"curie_temperature_K": null, "mean_field_temperature_K": null, "curie_weiss_temperature_K": 48, "model_keeps_the_order": false, "magnon_bandwidth_meV": null, "mean_spins_with_what_they_induce_μB": {"Ag": 0.79}, "chief_couplings": [{"pair": "Ag–Ag", "distance_Å": 3.08, "neighbours": 2, "J_meV": 2.09}, {"pair": "Ag–Ag", "distance_Å": 6.16, "neighbours": 2, "J_meV": -3.55}, {"pair": "Ag–Ag", "distance_Å": 6.27, "neighbours": 4, "J_meV": -0.83}, {"pair": "Ag–Ag", "distance_Å": 6.99, "neighbours": 8, "J_meV": 0.86}, {"pair": "Ag–Ag", "distance_Å": 7.26, "neighbours": 2, "J_meV": 4.13}, {"pair": "Ag–Ag", "distance_Å": 8.79, "neighbours": 8, "J_meV": 0.81}]}, "ground_state": {"method": "r²SCAN", "program": "dft", "energy_above_hull_meV_per_atom": 0, "magnetic_order": "ferromagnetic"}, "notes_on_the_results": {"notes": ["An oxide or a halide without a gap is often a false metal, whose couplings can be far from the real crystal's.", "In this calculation it is a metal. The moment on O1 (0.20 μB) counts as induced, and not as a spin. Induced moments are by Hirshfeld's partitioning. Divalent silver is like divalent copper, for which KCuF₃ came out over four times too warm, and it has hardly been tested here.", "All of one atom's couplings add up to: Ag +12.4 meV. The model fades them out between 12 and 24 Å, and each sum is of the faded ones, though the chief couplings are given whole.", "Cooled in UppASD, the model ends in a spiral with a period of about 7.6 Å, 11 meV per spin below this order. That gain is 63.6% of the cooled state's energy. In that state the Ag–Ag pairs at 6.16 Å that are parallel in this order have a mean cosine of −0.96, and the Ag–Ag pairs at 6.27 Å that are parallel in this order have a mean cosine of −1.00.", "In a classical Monte Carlo (UppASD) the cooled state orders at 113 K, against 131 K in mean field. Since that state isn't the collinear order that was calculated, neither of its temperatures is given as a value. Couplings from small turns may not hold so far from the calculated order, so they suggest only that turning some spins would lower it. Moments this small change their size as they turn, which the model leaves out, so the temperatures may be wrong by a factor of two or more.", "The response is on a k-mesh of 1,024 points, with a smearing of 0.1 eV.", "A metal's distant couplings converge slowly. In our test on 142 metals of up to 16 atoms, by the force theorem, a k-mesh 1.5 times as fine, with the couplings faded out by 36 Å, changed the mean-field temperature by a median 1%. It changed those stiffnesses and magnon speeds that we would give as values by a median 3%, and one in ten by over 14%, and it reversed the order's stability against small turns in 9 of the metals."]}, "run_times": {"this_property": ["r²SCAN single point (10 atoms, 144 k-points, spin-polarised, light settings): 10 s on 4 vCPUs (AMD EPYC).", "r²SCAN single point with exchange couplings (10 atoms, 1,024 k-points, spin-polarised): 22 min on 8 vCPUs (Intel Xeon).", "UppASD, classical Heisenberg Monte Carlo temperature scan with the model's ground state (1 spin and 248 couplings per cell, supercells of some thousands of spins): 4.0 min on 2 vCPUs (AMD EPYC).", "Together these used 3.1 vCPU-hours."]}}